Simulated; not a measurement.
{"material": "amorphous Ge₄₈Sb₁₄Te₃₈", "family": "selector and phase-change alloys", "design": {"base": "Ge", "second": "Te", "second_percent": 38, "third": "Sb", "third_percent": 14, "fourth": null, "fourth_percent": 0}, "nominal_atomic_percent": {"Ge": 48.0, "Sb": 14.0, "Te": 38.0}, "method": "One cell of this glass, which learned potentials quenched from the melt and DFT then relaxed. One cell's values scatter about the glass's. The melts were cooled under a load, which was chosen to bring six trial glasses near their measured densities. So fast a quench leaves more disorder than a real glass has, and the composition may really crystallise or unmix. VASP then calculated the cells in r²SCAN+rVV10 at one k-point, without spin. A learned potential proposes how the ions follow a strain or a field, and directions in which it slides are pinned. That can leave one cell's modulus a fifth too high. The moduli are Voigt's averages, an upper bound. Neighbours are counted within 0.4 Å of the sum of their covalent radii but not across four-membered rings, and their means are over the atoms. The mean bond length averages each kind of bond's median. The formation energy is from the elements' crystals and molecules, with no correction. The electrons' responses are plain r²SCAN's. The spectrum is of independent electrons on a finer mesh, with the empty bands raised by HSE06's shift. Tauc's line is fitted where α is 100,000 to 400,000 per cm. The index is at 1550 nm, from that spectrum alone. The index leaves out the defects' absorption, below the Tauc gap or under 0.25 eV in r²SCAN. A nearly gapless cell's index can be a fifth from the others'.", "check_against_measurements": {"summary": "Against measurements on chalcogenide films and glasses, this method's mean error, and its root-mean-square error in a change, were: density 3% low and 4% (32 cases, and 1 with no value); Young's modulus 14% low and 20% (32 cases); index 7% high and 11% (18 cases); dielectric constant κ 4% high and 24% (8 cases, and 2 with no value); Tauc gap 22% low and 29% (27 cases). Over amorphous materials of all sorts, they were 1% high and 2% for 50 bond lengths, and 1% high and 13% for 53 coordination numbers. Between like materials the Tauc gap did no better than predicting no change. There were too few cases to judge dielectric constant κ. No formation energy or thermal conductivity was compared.", "properties": {"density": {"bar": "met", "least_change_taken_as_resolved": "10%"}, "Young's modulus": {"bar": "missed, with an error in a change of 20%, against a bar of 13% and 44% for predicting no change", "least_change_taken_as_resolved": "22%"}, "refractive index": {"bar": "missed, with an error in a change of 11%, against a bar of 3.5% and 22% for predicting no change", "least_change_taken_as_resolved": "13%"}, "mean bond length": {"bar": "missed, with an error in a change of 2.7% among films, against a bar of 2% and 22% for predicting no change", "least_change_taken_as_resolved": "4%"}, "mean coordination number": {"bar": "missed, with an error in a change of 13% (15% among films), against a bar of 10% and 69% for predicting no change", "least_change_taken_as_resolved": "17%"}}, "failed": {"Tauc gap, between like materials": "an error in a change of 29%, against a bar of 9% and 24% for predicting no change"}}, "atoms_in_the_cell": {"Ge": 48, "Sb": 14, "Te": 38}, "density_g_per_cm3": 5.564, "youngs_modulus_gpa": 36.8, "mean_coordination": 3.16, "mean_bond_length_angstrom": 2.662, "formation_energy_ev_per_atom": 0.097, "bulk_modulus_gpa": 26.247, "shear_modulus_gpa": 14.53, "failures": [], "structure_from_the_learned_potential": {"cubic_cell_side_angstrom": 14.362, "positions_angstrom": {"Ge": [[8.377, 5.597, 10.398], [6.925, 1.701, 2.517], [8.798, 3.254, 2.946], [11.935, 5.029, 6.621], [7.71, 13.194, 4.729], [9.367, 8.894, 12.023], [0.773, 4.444, 8.558], [3.111, 5.436, 14.02], [0.155, 0.466, 2.35], [13.634, 6.356, 7.992], [7.814, 1.47, 8.523], [4.933, 13.573, 7.088], [10.094, 13.795, 0.518], [4.081, 1.853, 9.401], [11.506, 1.467, 0.754], [0.468, 2.754, 10.393], [11.769, 1.211, 7.96], [13.367, 1.514, 13.423], [13.765, 0.655, 9.521], [4.043, 12.566, 13.472], [7.696, 9.016, 10.166], [2.897, 5.387, 7.762], [7.718, 14.097, 1.274], [11.106, 12.25, 2.147], [8.438, 9.855, 14.096], [6.102, 6.002, 2.649], [6.31, 13.499, 13.736], [1.216, 6.76, 2.456], [2.488, 13.356, 0.818], [0.152, 11.642, 4.505], [8.149, 8.78, 7.676], [13.472, 9.486, 4.947], [10.144, 9.952, 1.667], [13.499, 8.017, 2.952], [0.53, 4.224, 4.028], [1.215, 1.164, 0.225], [7.761, 11.848, 12.743], [13.876, 9.729, 9.331], [7.713, 2.494, 6.273], [13.587, 12.547, 2.441], [5.873, 0.134, 9.38], [2.498, 5.361, 5.301], [1.115, 13.351, 8.605], [3.766, 13.72, 2.999], [12.256, 11.654, 9.025], [8.75, 3.146, 10.152], [11.153, 10.39, 5.193], [5.404, 10.281, 5.457]], "Sb": [[4.366, 9.99, 12.565], [10.015, 13.166, 12.194], [3.181, 7.866, 8.715], [2.707, 11.357, 3.891], [0.668, 8.56, 7.18], [13.043, 3.806, 12.119], [6.248, 8.356, 14.224], [0.563, 7.629, 12.506], [8.552, 5.767, 3.693], [5.945, 0.981, 4.914], [1.98, 3.526, 1.408], [2.75, 2.175, 11.705], [6.242, 11.171, 10.675], [6.957, 5.072, 6.087]], "Te": [[5.079, 2.432, 0.859], [10.861, 9.754, 7.705], [11.244, 3.433, 9.447], [6.193, 6.993, 10.843], [2.56, 7.836, 4.507], [9.16, 6.256, 7.959], [6.211, 1.046, 11.946], [12.043, 8.369, 0.791], [6.993, 11.929, 2.538], [0.75, 11.348, 0.719], [9.946, 6.363, 12.364], [12.551, 5.758, 3.983], [5.034, 4.142, 8.589], [11.369, 10.628, 11.728], [9.21, 9.132, 3.992], [14.129, 4.901, 0.239], [9.991, 2.19, 5.054], [1.958, 0.991, 4.103], [9.678, 14.005, 8.677], [2.991, 13.654, 11.31], [1.273, 10.123, 11.244], [2.522, 7.951, 0.423], [2.579, 1.001, 7.458], [10.509, 12.989, 4.651], [13.302, 13.834, 11.829], [8.688, 2.22, 12.612], [3.275, 11.443, 6.727], [7.225, 11.726, 6.861], [5.529, 8.544, 2.595], [12.603, 1.96, 3.063], [2.548, 5.863, 11.43], [13.985, 3.132, 6.512], [12.734, 7.472, 10.191], [10.251, 3.757, 0.816], [5.895, 5.216, 0.053], [5.459, 8.062, 6.967], [4.659, 4.315, 4.16], [13.659, 13.019, 6.571]]}}, "structure_relaxed_by_dft": {"cubic_cell_side_angstrom": 14.417, "positions_angstrom": {"Ge": [[8.392, 5.582, 10.405], [6.927, 1.648, 2.517], [8.788, 3.23, 2.852], [11.956, 5.065, 6.63], [7.84, 13.362, 4.777], [9.436, 8.913, 12.045], [0.758, 4.458, 8.506], [3.06, 5.404, 14.289], [0.044, 0.377, 2.357], [13.716, 6.424, 7.94], [7.932, 1.461, 8.5], [5.018, 13.6, 6.98], [10.083, 13.853, 0.537], [4.089, 1.913, 9.393], [11.488, 1.49, 0.714], [0.467, 2.81, 10.393], [11.875, 1.334, 7.935], [13.379, 1.455, 13.452], [13.855, 0.712, 9.469], [3.994, 12.488, 13.513], [7.755, 9.006, 10.199], [2.927, 5.412, 7.833], [7.694, 14.067, 1.289], [11.089, 12.301, 2.2], [8.527, 9.88, 14.156], [5.942, 6.021, 2.664], [6.277, 13.42, 13.813], [1.175, 6.897, 2.57], [2.376, 13.316, 0.757], [0.174, 11.705, 4.542], [8.186, 8.771, 7.693], [13.542, 9.588, 5.094], [10.192, 9.979, 1.741], [13.493, 8.125, 3.074], [0.449, 4.515, 4.019], [1.142, 1.105, 0.237], [7.799, 11.843, 12.78], [13.989, 9.767, 9.414], [7.738, 2.535, 6.255], [13.558, 12.499, 2.474], [5.891, 0.194, 9.265], [2.492, 5.436, 5.367], [1.213, 13.505, 8.53], [3.747, 13.779, 2.871], [12.291, 11.678, 9.248], [8.786, 3.116, 10.175], [11.217, 10.468, 5.386], [5.496, 10.355, 5.52]], "Sb": [[4.44, 9.881, 12.563], [10.04, 13.24, 12.234], [3.197, 7.878, 8.871], [2.703, 11.429, 3.807], [0.741, 8.646, 7.21], [13.123, 3.782, 12.198], [6.355, 8.341, 14.282], [0.614, 7.595, 12.645], [8.398, 5.718, 3.625], [5.845, 1.126, 4.912], [1.855, 3.358, 1.699], [2.751, 2.251, 11.711], [6.274, 11.145, 10.717], [6.912, 5.108, 6.077]], "Te": [[5.097, 2.401, 0.836], [10.91, 9.782, 7.886], [11.32, 3.425, 9.591], [6.196, 6.989, 10.849], [2.675, 7.907, 4.556], [9.224, 6.252, 7.974], [6.143, 0.846, 11.907], [12.158, 8.469, 0.848], [7.149, 11.889, 2.648], [0.534, 11.425, 0.547], [9.999, 6.379, 12.367], [12.395, 5.876, 3.997], [5.094, 4.186, 8.693], [11.456, 10.665, 11.804], [9.421, 9.051, 4.131], [14.259, 4.941, 0.253], [10.015, 2.265, 5.024], [1.962, 1.043, 3.992], [9.861, 14.089, 8.65], [3.088, 13.717, 11.334], [1.389, 10.082, 11.32], [2.508, 8.018, 0.501], [2.625, 1.165, 7.389], [10.602, 13.044, 4.72], [13.418, 13.882, 11.756], [8.609, 2.057, 12.608], [3.239, 11.484, 6.63], [7.28, 11.871, 6.927], [5.577, 8.631, 2.533], [12.623, 2.015, 2.999], [2.649, 5.81, 11.641], [14.062, 3.18, 6.397], [12.888, 7.458, 10.231], [10.232, 3.805, 0.74], [5.957, 5.177, 0.102], [5.45, 8.152, 7.071], [4.611, 4.228, 4.204], [13.798, 13.189, 6.554]]}}, "run_times": ["melt and quench on a learned NEP in LAMMPS, and an anneal on PET-MAD-S 1.6, 6 runs (100 atoms): 1,062 to 1,123 s each on 4 vCPUs (AMD EPYC).", "r²SCAN+rVV10 relaxation in VASP, 6 runs (100 atoms): 468 to 982 s each on 16 vCPUs (AMD EPYC, Intel Xeon).", "r²SCAN response to a field in VASP, with no result, 2 runs: 60 to 72 s each on 16 vCPUs (Intel Xeon).", "r²SCAN+rVV10 elastic constants in VASP, 6 runs (100 atoms): 754 to 1,628 s each on 16 vCPUs (AMD EPYC, Intel Xeon).", "HSE06 levels in VASP, 4 runs (100 atoms): 193 to 250 s each on 16 vCPUs (AMD EPYC, Intel Xeon).", "r²SCAN optical spectrum in VASP, 4 runs (100 atoms): 328 to 545 s each on 16 vCPUs (AMD EPYC, Intel Xeon).", "r²SCAN response to a field in VASP, 2 runs (100 atoms): 2,144 to 2,262 s each on 16 vCPUs (AMD EPYC, Intel Xeon).", "r²SCAN+rVV10 force constants in VASP, 2 runs (100 atoms): 635 to 678 s each on 16 vCPUs (AMD EPYC)."]}